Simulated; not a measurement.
{"formula": "Sr2GaSbO6", "space_group": "I4/m", "property": "point defect", "of": {"defect": "N on O's site", "site": ["O", "4e", 0, 0, 0.2513]}, "method": {"name": "DD-RSH-CAM supercell at one k-point, with the atoms held where r²SCAN left them after a search in PBEsol, and corrected for its size", "program": "Our DFT code for the hybrid's energies, with VASP 6.6.1 for the search and the defect's orbitals, our DFT code for the band gap and the permittivities, and pydefect 0.10.1 for the correction", "known_error": "Four deep acceptors' levels were 0.4 to 1.2 eV deeper than measured. Those checks against measurement, and any on this hybrid's levels in the notes, took its energies from VASP, and weren't repeated with our DFT code's, which are used here."}, "notes": ["Each charge's spin was chosen at a k-point that splits degenerate levels, and in PBEsol unless another came close there, so a higher one may be the true one. Only the nearest neighbours are listed, so longer bonds may be left out.", "In our tests on nine oxides of Zn, Cd or main-group metals, DD-RSH-CAM's gap was always wider than the measured one, by 0.7 eV on average. So this gap may be too wide, and levels may lie nearer one edge or both than is given.", "The remaining notes are on the crystal's structure and ground state.", "The gap in r²SCAN is typically 20 to 30% too narrow, by our tests."], "structure": {"cell": {"a": 5.535, "c": 7.961}, "sites": [["Sr", "4d", 0, 0.5, 0.25], ["Ga", "2a", 0, 0, 0], ["Sb", "2b", 0, 0, 0.5], ["O", "4e", 0, 0, 0.2513], ["O", "8h", 0.2151, 0.2847, 0]], "relaxed_in": "r²SCAN", "starting_structure": "a calculated one from the Materials Project"}, "values": {"host_band_gap_eV": 4.62, "stable_charges": [1, 0, -1], "transition_levels": [{"charges": "+1/0", "above_valence_band_eV": null, "below_conduction_band_eV": null}, {"charges": "0/-1", "above_valence_band_eV": 3.25, "below_conduction_band_eV": 1.37}]}, "ground_state": {"method": "r²SCAN", "program": "our DFT code", "energy_above_hull_meV_per_atom": 0, "magnetic_order": "none"}, "notes_on_the_results": {"notes": ["Charges from +1 to −1 were calculated, in a supercell of 60 atoms whose images lie 9.6 Å apart. There, at one mean-value k-point, away from Γ, VASP relaxed ten defect structures with PBEsol, and then, with r²SCAN, the best at each charge that the defect held. A relaxation stops, often at its first step in the second functional, once it is predicted to gain under 4 meV more in the first or 8 meV in the second, and that gain is counted. One that runs out of steps may have up to 50 meV left. The size correction (after Kumagai and Oba) uses a static permittivity of 17.3 to 17.6 by axis. Of two sites it is on the one that is lowest at a charge of −1, by 0.00 eV in PBEsol. Its other charges were started only there, and on another site its levels may differ.", "VASP then ran DD-RSH-CAM on three of the defect's structures and on the perfect cell, with the atoms held. Those are the states that were stable in r²SCAN or might become so, and the hybrid hasn't tested any other charge. The valence-band top is the perfect cell's highest level, moved by r²SCAN's step from its k-point to the true top, and the gap of 4.6 eV is DD-RSH-CAM's by our DFT code. These values leave out spin–orbit coupling, which hardly changes the ground state's gap. DD-RSH-CAM's share of exact exchange falls from 100% at short range to 25% at long range, which is the inverse of the crystal's electronic permittivity, and is half way between at 0.3 Å. Our DFT code then ran each of VASP's DD-RSH-CAM supercells again, with its own PAW files, starting from VASP's spins, and sought no other spin. The hybrid's energies and forces, the potentials for its size corrections and the perfect cell's levels are all our DFT code's. VASP's runs give only the shapes and heights of the defect's orbitals, which decide whether a state counts, and the atoms' shares of the spin.", "As the Fermi level rises through the gap, the defect's charge goes from +1 to 0, then −1. (0/−1) lies 3.25 eV above the valence-band top and 1.37 eV below the conduction-band bottom.", "At a charge of −1, it has 1 Ga at 1.92 Å, 1 Sb at 1.95 Å and 4 Sr at 2.72 Å, where O had 1 Sb at 1.98 Å, 1 Ga at 2.00 Å and 4 Sr at 2.77 Å. At a charge of 0, with one unpaired electron and 78% of the atoms' spin on one N, it has 1 Ga at 1.99 Å, 1 Sb at 2.03 Å and 4 Sr at 2.79 to 2.82 Å, where O had 1 Sb at 1.98 Å, 1 Ga at 2.00 Å and 4 Sr at 2.77 Å. At a charge of +1, with two unpaired electrons and 78% of the atoms' spin on one N, it has 1 Ga at 2.05 Å, 1 Sb at 2.11 Å and 4 Sr at 2.85 to 2.91 Å, where O had 1 Sb at 1.98 Å, 1 Ga at 2.00 Å and 4 Sr at 2.77 Å.", "With two or more holes, this defect may have a lower structure than the search found, since the atoms around it can then bond or move in more ways than were tried. So the values that this is likeliest to change aren't given, and the others are for the structures that were found."]}, "run_times": {"this_property": ["Our DFT code, r²SCAN DFPT permittivity and Born charges with their ground state (10 atoms, 5×5×5 k-mesh, further k-points of its own for the field's response): 16 s on 4 vCPUs (AMD EPYC 9R45).", "Our DFT code, RPA@r²SCAN dielectric matrix at one q-point with its ground state (10 atoms, 4 k-points, 1,095 empty bands, 150 eV screening cutoff): 8 s on 16 vCPUs (AMD EPYC).", "Our DFT code, DD-RSH-CAM single point (10 atoms, 4×4×4 k-mesh): 34 s on 16 vCPUs (Intel Xeon).", "Our DFT code, DD-RSH-CAM's screened stand-in single point with band energies (10 atoms, 4×4×4 k-mesh, bands at 2 k-points): 34 s on 16 vCPUs (AMD EPYC).", "Our DFT code, HSE06 single point with band energies (10 atoms, 4×4×4 k-mesh, bands at 2 k-points): 12 s on 16 vCPUs (AMD EPYC).", "Our DFT code, r²SCAN single point with band energies (10 atoms, 6×6×6 k-mesh, bands at 4 k-points): 12 s on 4 vCPUs (Intel Xeon Platinum 8259CL).", "Our DFT code, r²SCAN DFPT Γ-point phonons, permittivity and Born charges with their ground state (10 atoms, 5×5×5 k-mesh, further k-points of its own for the field's response): 45 s on 4 vCPUs (AMD EPYC 9R45).", "pydefect, finite-size charge corrections, 14 runs: 2 to 4 s each on 4 vCPUs, summing to 37 s.", "Our DFT code, DD-RSH-CAM single point of a supercell, 4 runs (60 atoms, 1 k-point): from 87 s to 15 min (spin-polarised) on 4 vCPUs (Intel Xeon), summing to 27 min.", "Its runs, timed or not, include those on the perfect crystal, and the semilocal search for the defect's structures."]}}